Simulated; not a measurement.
{"formula": "AgZnMn4Se8", "space_group": "F-43m", "property": "lattice thermal conductivity", "of": {"temperature_K": 300}, "method": {"name": "the phonons' Boltzmann equation with three-phonon, four-phonon and isotope scattering but none by electrons or spins, and wave-like tunnelling between branches, on forces from r²SCAN", "program": "The DFT code, phono3py 4.13 and FourPhonon 1.3, with our own scripts for the force constants", "known_error": "In our test on six metals, against the lattice's part in published calculations that have the electrons' scattering, three came within 15% and three were about 2 to 4 times too high, and four carbides and nitrides that we checked for their high values were 4 to 9 times too high."}, "notes": ["The crystal is taken as perfectly ordered, and any mixing of its elements on one kind of site, as in a solid solution, would usually lower the conductivity, and greatly if their masses differ widely.", "The conductivity is a mean over directions, for the perfect lattice as it is at 0 K, whether or not that survives to this temperature.", "The force constants were fitted to the forces in 56 randomly displaced supercells, without the long-range forces of Born charges, which need a gap.", "The forces are those of the ferromagnetic state that was calculated, at 0 K. Heat that the spins carry is left out, and so is their scattering of phonons. That scattering would lower the lattice's part, above all where the spins are disordered.", "In r²SCAN the crystal has no gap, or one of under 0.1 eV. Heat that electrons carry, which is most of a good metal's, is left out, and so is their scattering of phonons. In our test, InAs, InSb and black phosphorus, whose calculated gaps are under 0.1 eV, came within 13% of their measured conductivities. Cu, TiC and θ-TaN came within 15% of the lattice's part in published calculations that have that scattering, but W was 4 times as high. Al was about 2 to 3.5 times as high as published even without it. TiN, HfN, TaC and NbC, which were checked for their high values, were 4 to 9 times as high as published lattice parts.", "The strongest bonds set the cubic forces' share, which says little of a loosely held atom.", "The carriers' medians are weighted by the heat that each mode carries, and that of the free path needn't be the product of the other two. These medians follow whichever modes still carry the heat, so more scattering can raise them.", "Branches are counted from the lowest at each wavevector.", "The phonons' mesh has 729 wavevectors, and a listed mode's share of the heat is that of all its equivalent wavevectors together. The modes nearest Γ also stand for the longer waves that the mesh misses, so their shares, and those of the lowest frequencies, depend on the mesh.", "Tunnelling between branches is in the conductivity, and is left out of the shares of the heat and of the medians.", "An element's sites are numbered in the order in which the structure lists them.", "The heat capacity and the diffusivity too are the vibrations' alone.", "The supercells' electrons are smeared by 0.2 eV, which weakens any anomaly that comes from the Fermi surface.", "Wavevectors q are in the reciprocal axes of the conventional cell.", "The remaining notes are on the crystal's structure and ground state.", "Without a U, r²SCAN can turn an insulating sulfide or selenide with moments into a metal, as r²SCAN did GaV₄S₈ in our tests, though most such metals had no gap in HSE06 either.", "r²SCAN can give a metal moments that are too large, or that the real one lacks, and can choose the wrong order."], "caution": "Some of these results are doubtful; see the notes after them.", "structure": {"cell": {"a": 10.707}, "sites": [["Ag", "4a", 0, 0, 0], ["Zn", "4c", 0.25, 0.25, 0.25], ["Mn", "16e", 0.6258, 0.6258, 0.6258], ["Se", "16e", 0.3833, 0.3833, 0.3833], ["Se", "16e", 0.8628, 0.8628, 0.8628]], "relaxed_in": "r²SCAN", "starting_structure": "a calculated one, made by putting other elements into a structure from the Materials Project or the Crystallography Open Database and relaxing it with the learned potential PET-OMat"}, "values": {"conductivity_W_per_m_K": 2.3, "isotopically_pure_conductivity_W_per_m_K": 2.3, "conductivity_in_100_nm_grains_W_per_m_K": 1.5, "frequency_below_which_heat_is_carried_in_100_nm_grains_cm-1": {"50%": 40, "90%": 108}, "percent_of_heat_by_the_lowest_three_branches_in_100_nm_grains": 64, "lattice_thermal_diffusivity_mm2_per_s": 1.3, "isochoric_heat_capacity_MJ_per_m3_K": 1.81, "heat_carriers": {"median_free_path_nm": 48, "median_speed_km_per_s": 1.9, "median_lifetime_ps": 21, "percent_of_heat_capacity_that_carries_half_the_heat": 0.5}, "frequency_below_which_heat_is_carried_cm-1": {"50%": 30, "90%": 93}, "percent_of_heat_by_frequency_cm-1": {"0 to 20": 17, "20 to 40": 49, "40 to 60": 12, "60 to 80": 7, "80 to 100": 7, "100 to 120": 4, "over 120": 4}, "percent_of_heat_by_branch": {"1": 20, "2": 27, "3": 30, "4": 2, "5": 2, "6": 1, "7 to 42": 18}, "modes_that_carry_the_most_heat": [{"branch": 3, "at": "q = (1/9, 1/9, 1/9)", "equivalent_wavevectors": 8, "frequency_cm-1": 26, "speed_km_per_s": 4.2, "lifetime_ps": 61, "percent_of_heat": 13.7}, {"branch": 3, "at": "q = (1/3, 1/9, 1/9)", "equivalent_wavevectors": 24, "frequency_cm-1": 45, "speed_km_per_s": 3.5, "lifetime_ps": 13, "percent_of_heat": 4.4}, {"branch": 2, "at": "q = (1/9, 1/9, 1/9)", "equivalent_wavevectors": 8, "frequency_cm-1": 10, "speed_km_per_s": 1.7, "lifetime_ps": 120, "percent_of_heat": 4.3}, {"branch": 1, "at": "q = (1/9, 1/9, 1/9)", "equivalent_wavevectors": 8, "frequency_cm-1": 10, "speed_km_per_s": 1.7, "lifetime_ps": 120, "percent_of_heat": 4.3}, {"branch": 3, "at": "q = (2/9, 2/9, 0)", "equivalent_wavevectors": 12, "frequency_cm-1": 40, "speed_km_per_s": 3.6, "lifetime_ps": 21, "percent_of_heat": 4.0}, {"branch": 2, "at": "q = (2/9, 2/9, 0)", "equivalent_wavevectors": 12, "frequency_cm-1": 22, "speed_km_per_s": 2.1, "lifetime_ps": 58, "percent_of_heat": 3.9}, {"branch": 3, "at": "q = (2/9, 0, 0)", "equivalent_wavevectors": 6, "frequency_cm-1": 26, "speed_km_per_s": 3.7, "lifetime_ps": 32, "percent_of_heat": 3.9}, {"branch": 2, "at": "q = (1/3, 1/9, 1/9)", "equivalent_wavevectors": 24, "frequency_cm-1": 23, "speed_km_per_s": 1.9, "lifetime_ps": 36, "percent_of_heat": 3.4}], "heat_capacity_weighted_anharmonic_linewidth_percent_of_frequency": 2.2, "cubic_forces_at_classical_thermal_displacements_percent_of_harmonic": 23, "four_phonon_percent_of_heat_carrying_phonons_scattering": 10, "tunnelling_percent_of_conductivity": 9}, "ground_state": {"method": "r²SCAN", "program": "dft", "energy_above_hull_meV_per_atom": 16, "magnetic_order": "ferromagnetic"}, "notes_on_the_results": {"notes": ["Its phonons live so long that scattering by electrons, which is left out, may well dominate. So the conductivity may be several times too high, and fall too fast with temperature.", "The conductivity would be 10% higher without four-phonon scattering, and 1% lower in the relaxation-time approximation.", "Our own correction for the longest sound waves, which phono3py's mesh samples poorly, gives 15% of the conductivity.", "The grains' walls are taken to scatter every phonon. The conductivity in grains includes 0.18 W/(m K) of tunnelling, which was calculated again with the walls' scattering added to the modes' widths.", "Tunnelling isn't calculated again for the mean values without four-phonon scattering and with one isotope of each element, but is held at 0.20 W/(m K).", "By the fitted force constants, the lowest optical mode at Γ is 62 cm⁻¹, with 47% of its kinetic energy on Ag, 39% on Se (25% on Se2 and 14% on Se1) and 13% on Mn; and the lowest mode of the waves that double the cell, at L, is 34 cm⁻¹, moving the atoms mostly across the wavevector, with 58% of its kinetic energy on Se (39% on Se2 and 18% on Se1), 21% on Mn and 20% on Ag. Under 40 cm⁻¹ the fit can be off by tens of cm⁻¹, and can hide a weak instability. A mode can be low because its atoms are heavy, so these shares needn't show which atom is held most loosely.", "A separate calculation of its harmonic spectrum, by frozen waves, found no imaginary mode at its own wavevectors.", "The remaining notes are on the crystal's structure and ground state.", "The Mn ions lie on a symmetry axis and, by a rough count from the net moment, may have their d level partly filled, and no run started from a Jahn–Teller distortion that alternates from ion to ion. So r²SCAN could have missed a gap that needs such a distortion, or an order of the orbitals or charges."]}, "run_times": {"this_property": ["Drawing of randomly displaced supercells: 1 s on 4 vCPUs (AMD EPYC).", "r²SCAN single point, 60 runs (spin-polarised): from 65 s (56 atoms, 18 k-points) to 3.4 min (70 atoms, 30 k-points) on 16 vCPUs (AMD EPYC), summing to 1.7 h.", "phono3py and FourPhonon, phonon Boltzmann transport with three-phonon scattering and randomly sampled four-phonon processes, after a fit of force constants to given forces (14 atoms, 729 three-phonon q-points): 1.7 min on 16 vCPUs (AMD EPYC).", "Together these used 28 vCPU-hours."]}}